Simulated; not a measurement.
{"formula": "LuBiO3", "space_group": "C2/c", "property": "Seebeck coefficient against doping and temperature", "of": {"carriers": "holes"}, "method": {"name": "Boltzmann equation at a constant relaxation time, on HSE06's bands with spin–orbit coupling, as our own script fitted them to its levels and r²SCAN's", "program": "The DFT code and BoltzTraP2 26.3.1", "known_error": "In our only tests with gaps over 1 eV in r²SCAN, on three oxides and TiCoSb, whose gaps reach 2.2 eV, it fell short of all 14 measured coefficients, typically by a third."}, "notes": ["BoltzTraP2 interpolated the bands from 179 k-points that symmetry leaves distinct, and misses further points near the edges by about 7 meV.", "Each mass is that of one parabolic band with as many holes and the same conductivity or Seebeck coefficient.", "The values without an axis are for grains of all orientations side by side. In so low a symmetry the axes are the conductivity's principal ones, which are found anew at each doping and temperature.", "While one sign of carrier conducts, the coefficient depends on how the relaxation time changes with energy, and not on its length. The second set of values has scattering in proportion to the density of states, which in doped crystals missed measurements by more, nearly always falling short, and sometimes had the wrong sign.", "Doping only moves the Fermi level in the static crystal's bands, which is crude at 10²¹ per cm³. Phonon drag and polarons are left out, and whether the crystal can be so doped or so heated isn't calculated.", "The remaining notes are on the crystal's structure and ground state.", "With spin–orbit coupling a gap in r²SCAN is usually too narrow, so it needn't be nearer the real one than the gap without."], "caution": "Some of these results are doubtful; see the notes after them.", "values": {"net_doping_per_cm3": [1e+18, 1e+19, 1e+20, 1e+21], "seebeck_coefficient_microvolt_per_K": {"300 K": [663, 466, 278, 136], "600 K": [795, 597, 400, 213], "900 K": [840, 641, 443, 248]}, "seebeck_coefficient_with_scattering_by_density_of_states_microvolt_per_K": {"300 K": [554, 356, 164, 7], "600 K": [690, 492, 296, 116], "900 K": [765, 567, 370, 184]}, "seebeck_coefficient_by_axis_microvolt_per_K": {"best conducting": {"300 K": [644, 447, 260, 127], "600 K": [787, 589, 393, 208], "900 K": [835, 637, 439, 243]}, "second": {"300 K": [667, 470, 284, 148], "600 K": [805, 606, 410, 223], "900 K": [846, 648, 450, 254]}, "third": {"300 K": [696, 498, 307, 138], "600 K": [798, 599, 402, 212], "900 K": [839, 641, 442, 247]}}, "conductivity_over_relaxation_time_1e18_per_ohm_m_s": {"300 K": [0.011, 0.1, 0.95, 6.0], "600 K": [0.0049, 0.049, 0.48, 4.2], "900 K": [0.0036, 0.036, 0.36, 3.4]}, "conductivity_over_relaxation_time_by_axis_1e18_per_ohm_m_s": {"best conducting": {"300 K": [0.015, 0.15, 1.4, 8.1], "600 K": [0.0064, 0.064, 0.63, 5.4], "900 K": [0.0046, 0.046, 0.45, 4.2]}, "second": {"300 K": [0.0087, 0.086, 0.78, 5.0], "600 K": [0.0043, 0.043, 0.42, 3.8], "900 K": [0.0033, 0.033, 0.33, 3.1]}, "third": {"300 K": [0.0076, 0.075, 0.71, 4.9], "600 K": [0.004, 0.04, 0.4, 3.4], "900 K": [0.003, 0.03, 0.29, 2.7]}}, "fermi_level_below_the_valence_band_top_eV": {"300 K": [-0.14, -0.08, -0.02, 0.05], "600 K": [-0.36, -0.24, -0.12, 0.0], "900 K": [-0.6, -0.42, -0.24, -0.06]}, "conductivity_mass_in_electron_masses": {"300 K": [2.7, 2.7, 3.0, 4.7], "600 K": [5.7, 5.8, 5.9, 6.7], "900 K": [7.8, 7.8, 7.8, 8.4]}, "seebeck_mass_in_electron_masses": {"300 K": [3.7, 3.7, 4.0, 5.3], "600 K": [5.2, 5.2, 5.2, 5.4], "900 K": [4.9, 4.9, 4.9, 4.8]}, "highest_power_factor_over_relaxation_time_1e10_W_per_m_K2_s": {"300 K": 11, "600 K": 19, "900 K": 21}, "doping_at_that_power_factor_per_cm3": {"300 K": 9e+20, "600 K": 1e+21, "900 K": 1e+21}, "seebeck_coefficient_at_that_power_factor_microvolt_per_K": {"300 K": 144, "600 K": 213, "900 K": 248}, "gap_of_these_bands_eV": 3.87}, "structure": {"cell": {"a": 10.25, "b": 6.096, "c": 10.459, "beta": 108.45}, "sites": [["Lu", "4c", 0.25, 0.25, 0], ["Lu", "4e", 0, 0.2497, 0.25], ["Bi", "8f", 0.1362, 0.1689, 0.6347], ["O", "8f", 0.0774, 0.1713, 0.0792], ["O", "8f", 0.1489, 0.0356, 0.8274], ["O", "8f", 0.1673, 0.4593, 0.368]], "relaxed_in": "r²SCAN", "starting_structure": "a calculated one from the Alexandria database"}, "ground_state": {"method": "r²SCAN", "program": "dft", "energy_above_hull_meV_per_atom": 31, "magnetic_order": "none"}, "notes_on_the_results": {"notes": ["The bands are r²SCAN's, corrected by a fit to HSE06's own levels at 60 k-points. Near the edges the fit misses a point that is left out of it by about 23 meV, on average.", "The bands have a gap of 3.87 eV, against a gap of 3.02 eV in r²SCAN with spin–orbit coupling.", "Within 0.3 eV of their top, the valence bands have maxima at the zone-boundary point k = (0.5, 0.5, −0.5) (2 valleys), at the zone-boundary point k = (1, 0, −0.5) (one valley, 0.10 eV lower) and at the zone-boundary point k = (0.5, 0.5, −0.5) (2 valleys, 0.10 eV lower). Here k is in the reciprocal axes of the conventional cell. Near the valence band's top the fit misses one of HSE06's own levels by 93 meV, so a valley there may be only the fit's, and the holes' masses and coefficients may be well off. Valleys with a barrier of under 15 meV between them count as one.", "The highest power factor is sought among the dopings of 10¹⁷ to 10²¹ per cm³ that give the coefficient the carriers' own sign, and leave the Fermi level within 0.5 eV of the gap. At 600 and 900 K it is still rising at one of those limits.", "The remaining notes are on the crystal's structure and ground state.", "The crystal's relaxation began in space group Cc with 20 atoms in the primitive cell, and ended within 0.03 Å of the higher symmetry of space group C2/c.", "Without spin–orbit coupling, a wide gap in r²SCAN of an oxide of Bi is typically within about 10% of the measured edge of absorption."]}, "run_times": {"this_property": ["r²SCAN+SOC single point with band energies, 7 runs (20 atoms, 32 k-points): from 36 s (bands at 39 k-points) to 3.0 min (bands at 43 k-points) on 16 vCPUs, summing to 11 min.", "Gaussian-process model of a hybrid's correction to the bands, 5 runs: 1 to 3 s each on 4 vCPUs (AMD EPYC), summing to 11 s.", "HSE06+SOC single point with band energies, 9 runs (20 atoms, 15 k-points, bands at 6 k-points, light settings): 3.2 to 7.5 min each on 32 vCPUs (Intel Xeon), summing to 39 min.", "BoltzTraP2, band interpolation and Boltzmann transport (20 atoms, 15 bands, 179 irreducible k-points): 5 s on 4 vCPUs (AMD EPYC).", "BoltzTraP2, band interpolation and search for valleys (20 atoms, 15 bands, 179 irreducible k-points): 3 s on 4 vCPUs (AMD EPYC).", "Together these used 24 vCPU-hours."]}}